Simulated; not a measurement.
{"material": "amorphous Si₇₂Al₁₉B₉ oxynitride with 65% N", "family": "silicate glasses and oxynitrides", "design": {"base": "Si", "second": "Al", "second_percent": 19, "third": "B", "third_percent": 9, "fourth": null, "fourth_percent": 0, "nitrogen": 65}, "nominal_atomic_percent": {"Al": 7.9, "B": 3.74, "N": 37.96, "O": 20.44, "Si": 29.95}, "method": "The learned potential PET-MAD-S 1.6 cooled 6 melts of about 101 atoms (starting temperature 3900 to 4400 K) at 110 to 120 K/ps, with its pressure corrected to DFT's, to 45% of their starting temperature, and then to 300 K in a few ps. r²SCAN+rVV10 then relaxed each glass's atoms and volume at 0 K. Springs kept the hot anions from pairing. So fast a quench leaves more disorder than a real glass has, and the composition may really crystallise or unmix. VASP then calculated the cells in r²SCAN+rVV10 at one k-point, without spin. A cell counts as relaxed if no force is over 0.15 eV/Å. A learned potential proposes how the ions follow a strain or a field, and directions in which it slides are pinned. That can leave one cell's modulus a fifth too high. The moduli are Voigt's averages, an upper bound. Neighbours are counted within 1.32 times the cation's usual distance to its three nearest anions, and their means are over the cations. The mean bond length averages each kind of bond's median. The formation energy is from the elements' crystals and molecules, whose runs had their own cutoff and k-meshes, with no correction. The electrons' responses are plain r²SCAN's. The spectrum is of independent electrons on a finer mesh, with the empty bands raised by HSE06's shift. Tauc's line is fitted where α is 30,000 to 200,000 per cm, and no gap is given where it ends well below the cells' lowest transitions. The index is at 633 nm, from ε∞ in a finite field, with that spectrum's dispersion.", "check_against_measurements": {"summary": "Against measurements on dense films and bulk glasses of oxides and oxynitrides, this method's mean error, and its root-mean-square error in a change, were: density 1% low and 5% (45 cases); Young's modulus 18% low and 21% (29 cases); index 1% high and 3% (34 cases); dielectric constant κ 3% low and 37% (76 cases); Tauc gap 13% low and 23% (31 cases, and 1 with no value). Over amorphous materials of all sorts, they were 1% high and 2% for 50 bond lengths, and 1% high and 13% for 53 coordination numbers. No formation energy or thermal conductivity was compared.", "properties": {"density": {"bar": "met", "least_change_taken_as_resolved": "12%"}, "Young's modulus": {"bar": "missed, with an error in a change of 21% (23% among films), against a bar of 11% and 64% for predicting no change", "least_change_taken_as_resolved": "26%"}, "refractive index": {"bar": "missed, with an error in a change of 4.1% among films, against a bar of 3.5% and 19% for predicting no change", "least_change_taken_as_resolved": "7%"}, "dielectric constant κ": {"bar": "missed, with an error in a change of 37% (45% among films), against a bar of 15% and 90% for predicting no change", "least_change_taken_as_resolved": "57%"}, "Tauc gap": {"bar": "missed, with an error in a change of 23%, against a bar of 9% and 39% for predicting no change", "least_change_taken_as_resolved": "26%"}, "mean bond length": {"bar": "missed, with an error in a change of 2.7% among films, against a bar of 2% and 22% for predicting no change", "least_change_taken_as_resolved": "4%"}, "mean coordination number": {"bar": "missed, with an error in a change of 13% (15% among films), against a bar of 10% and 69% for predicting no change", "least_change_taken_as_resolved": "17%"}}}, "caution": "Some of these results are doubtful; see the notes after them.", "density_g_per_cm3": {"mean": 2.854, "standard_error": 0.038, "cells": 6}, "youngs_modulus_gpa": {"mean": 186.69, "standard_error": 7.255, "cells": 6}, "refractive_index": {"mean": 1.862, "standard_error": 0.007, "cells": 4}, "static_dielectric_constant": {"mean": 7.349, "standard_error": 0.165, "cells": 4}, "tauc_gap_ev": {"mean": 4.904, "standard_error": 0.032, "cells": 4}, "mean_coordination": {"mean": 3.909, "standard_error": 0.023, "cells": 6}, "mean_bond_length_angstrom": {"mean": 1.718, "standard_error": 0.002, "cells": 6}, "formation_energy_ev_per_atom": {"mean": -1.676, "standard_error": 0.01, "cells": 6}, "reuss_lower_bound_on_youngs_modulus_gpa": 179.252, "neighbours": {"Al": {"N": {"number": 2.604, "median_distance_angstrom": 1.863}, "O": {"number": 1.438, "median_distance_angstrom": 1.838}}, "B": {"N": {"number": 2.174, "median_distance_angstrom": 1.448}, "O": {"number": 0.739, "median_distance_angstrom": 1.386}}, "N": {"Al": {"number": 0.541, "median_distance_angstrom": 1.863}, "B": {"number": 0.216, "median_distance_angstrom": 1.448}, "Si": {"number": 2.303, "median_distance_angstrom": 1.732}}, "O": {"Al": {"number": 0.556, "median_distance_angstrom": 1.838}, "B": {"number": 0.137, "median_distance_angstrom": 1.386}, "Si": {"number": 1.581, "median_distance_angstrom": 1.64}}, "Si": {"N": {"number": 2.923, "median_distance_angstrom": 1.732}, "O": {"number": 1.077, "median_distance_angstrom": 1.64}}}, "spectrum": {"note": "Near and below the gap it includes the defect states that so fast a quench leaves.", "photon_energy_ev": [3.9, 4.4, 4.9, 5.4, 5.9, 6.4, 6.9, 7.4, 7.9], "epsilon_2": [0.001, 0.008, 0.039, 0.117, 0.348, 0.641, 1.048, 1.58, 2.109]}, "notes_on_the_results": {"known_limit": "Over the 6 cells of amorphous Si₇₂Al₁₉B₉ oxynitride with 65% N, 2 of the 23 B atoms have only two neighbours. The learned potential's fast quench often leaves such atoms, so boron's coordination here, and the properties that depend on it, needn't be a real glass's.", "remarks": ["HSE06's highest filled and lowest empty levels at Γ, which may be a defect's, lie 4.32, 4.54, 4.11, 3.84 eV apart in the cells. It puts the six levels on each side of the gap 0.93 eV further apart, on average, than r²SCAN does.", "Tauc's line is fitted to the cells' mean r²SCAN spectrum of independent electrons, raised by that much, where α is 30,000 to 200,000 cm⁻¹. α first reaches 10,000 cm⁻¹ at 5.15 eV and 100,000 cm⁻¹ at 6.45 eV.", "The cells' own indices are 1.849, 1.859, 1.859, 1.880, and those cells' mean density is 2.846 g/cm³."]}, "run_times": ["melt and quench on the learned potential PET-MAD-S 1.6 (with VASP's single points, to correct its pressure), 6 runs (101 to 103 atoms): 5,197 to 7,774 s each on 4 vCPUs (AMD EPYC).", "r²SCAN+rVV10 relaxation in VASP, 6 runs (101 to 103 atoms): 205 to 493 s each on 16 vCPUs (AMD EPYC, Intel Xeon).", "r²SCAN response to a field in VASP, 4 runs (101 atoms): 364 to 799 s each on 16 vCPUs (AMD EPYC, Intel Xeon).", "r²SCAN+rVV10 force constants in VASP, 4 runs (101 atoms): 361 to 747 s each on 16 vCPUs (AMD EPYC, Intel Xeon).", "r²SCAN+rVV10 elastic constants in VASP, 6 runs (101 to 103 atoms): 484 to 792 s each on 16 vCPUs (AMD EPYC, Intel Xeon).", "HSE06 levels in VASP, 4 runs (101 atoms): 72 to 131 s each on 16 vCPUs (AMD EPYC, Intel Xeon).", "r²SCAN optical spectrum in VASP, 4 runs (101 atoms): 429 to 591 s each on 16 vCPUs (AMD EPYC, Intel Xeon)."]}